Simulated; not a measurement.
{"film": "amorphous In–Ga oxide (In:Ga = 3:1)", "defect": "one Cl in place of an O", "series": "Cl atoms in place of O in amorphous In–Ga oxide (In:Ga = 3:1), from site to site", "method": "Plane-wave PAW DFT in our DFT code, at the one k-point (¼, ¼, ¼) and at the film's own fixed lattice. r²SCAN found the structures, with the middle of a smooth cutoff at 330 eV in the searches and then at 540 eV. HSE06, DD-PBE0 and HISS are single points at those structures, at 510 eV. DD-PBE0 has 1/ε∞ = 0.255 of exact exchange, by the film's calculated ε∞, and HISS is a double range-separated hybrid. An even number of electrons was relaxed without spin, and then tested for a lower magnetic state in r²SCAN, but not in the hybrids. \"HSE06, relaxed\" is no single point, but has each structure converged again in HSE06. At each charge DFT relaxed starting structures about the site. Where a first round of those gave a form of the wanted sort, with an even number of electrons, a learned potential proposed more. The lowest form of that sort was taken, which needn't be the lowest in the cell. Where hops were searched, it then settled, step by step, into any lower minimum that it reaches with its charge kept, either over less than 0.2 eV or, if that minimum is no hop away, by a way no higher than its lowest hop. The film wasn't annealed about it. At +1 it's the ion Cl⁻ at the chosen O's site, or within 2.5 Å of it. At −1, r²SCAN searched for a form that traps two further electrons on metals, of which one lies within 4.2 Å of that site or of the ion. Where there is none, or the level (+1/−1) lies over the conduction edge, it's a shallow donor as far as this search shows, and any such trap is at most metastable. Its starts had the ion at or beside its site, so that form and level are for an ion that has had no time to diffuse away. Parting into a neutral vacancy and a distant ion is often lower, and is estimated apart, where both were calculated. That adds the vacancy's formation energy to that of the added ion that is its cell's lowest in r²SCAN, with no interaction or barrier. Charge 0 wasn't searched, since all three traps of one electron that we tested gave it to the band in a larger cell. A formation energy has the Fermi level at the same method's conduction edge, counts Cl from ½Cl₂ and O from ½O₂ at rest, and has Kumagai and Oba's correction for a charge's images. A level (q/q′) is the Fermi level at which those charges' lowest forms tie. Unless they say otherwise, levels are counted from the same method's conduction edge in the perfect cell, with its atoms at rest, so a positive one is in the band. The valence edge is that cell's highest filled level, and a level under it means that the holes would rather be in the band. Two charges' forms may lie at different places, and what is calculated from both then includes the energy of that move. The edges are from a 2×2×2 mesh through Γ. Electrons that spread over more than a quarter of the atoms are the band's, and give no value. Atoms' charges and spins, lengths and harmonic wavenumbers are r²SCAN's, the last with all but the defect's own atoms held. A free energy adds the ideal gases, those atoms' modes and an O₂'s spin states, less the chosen O's three modes for each O of the film that those atoms include or replace, and no other change in the film's vibrations or edges. To see whether the glass itself had relaxed, each of r²SCAN's forms was undone and relaxed, which can miss a gain. A form one hop away wasn't, and may include one. It's the end of a hop that was recorded, and others may end lower. In, Ga and Zn count as bonded to O, F or N within 2.65, 2.35 and 2.5 Å, and to Cl within 0.35 more. Two anions are bonded within 2.1 Å, or 2.3 with Cl. A metal's count of O leaves out an added O₂. Its bond to O is broken or made if it passes that length by 0.15 Å on both sides. Coordinates are in Å from the middle of the defect's anions, or from the O that has most of a lone hole, as are a form's distances to the chosen site and to other forms. The film's change leaves out any atom that is added or taken out, with its bonds.", "film's_making": "The film is modelled by 8 cubic, periodic and stoichiometric cells of 180 atoms, with no surface and no hydrogen of their own. A learned potential cooled each from a melt, at 10 K/ps from 1,900 to 700 K, at no pressure. r²SCAN relaxed the cells to zero pressure, though a cube keeps a shear stress of about 1 GPa, and aged them: it put a vacancy (neutral, and +2) or a proton at each O, or a hydride beside each metal atom, relaxed, undid that and relaxed again, and kept any form that was over 0.04 eV lower with no O–O or metal–metal bond. A wider search can still find lower ones. A sputtered or ALD film isn't made so, and its structure may differ.", "known_errors": "At 30 sites of ten such defects in three compositions, r²SCAN's search was repeated with up to twice the starts and other random shakes. Of their 55 forms, 51 kept their energy within 0.05 eV. The other four differed by 0.3 to 0.5 eV (20 to 35% of r²SCAN's mean gap), two each way, so a search can miss a lower form. The two that fell were among the five traps beside F or Cl, so the level (+1/−1) may well be too high, there by 0.15 eV. In cells four times as large, relaxed again in r²SCAN at the lower cutoff and with no new search, 55 formation energies moved by 0.13 eV, and 39 levels by 0.12 (root mean squares; both about 9% of that gap). Those of charged added O, of two holes and of two trapped electrons moved by up to 0.5. At the same structures, 16 r²SCAN levels differed in VASP by 0.04 eV, and 47 formation energies by 0.08 (root mean squares; 3 and 6% of that gap). At 15 sites this defect's formation energy at +1 was higher there, by 0.13 eV (9%) on average, for a reason that we haven't traced. From each method's conduction edge, 27 two-electron levels of added O, and of N, F or Cl in an O's place, lay on average 0.60 eV higher in r²SCAN than in the RPA with G₀W₀'s edge, and 0.42 higher in HSE06 (20 and 14% of G₀W₀'s gap). DD-PBE0's and HISS's differed from the RPA's by 2 and 4% of it (root mean squares).", "lab_check": "No energy or level of this defect in an amorphous film was compared with a measurement, so those and their trends with composition are unchecked. In crystals, the enthalpies of making ZnCl₂, GaCl₃ and InCl₃ from their metals' oxides and Cl₂, with O₂ given off, were compared with measured ones, at 298 K and with r²SCAN's harmonic modes. HSE06's were 0.06 eV off for each Cl (a root mean square; 25% of these small enthalpies), within our bar of 0.2 eV, r²SCAN's 28%, DD-PBE0's 24% and HISS's 9%. HSE06's changes between metals were off by 12% of the measured changes, within our bar of 50%. None has dispersion, which would lower these open crystals, so errors may cancel there. HSE06's gap of amorphous InGaZnO₄ is 21% under measured ones, and DD-PBE0's and HISS's are 8 to 9% over.", "cell": {"atoms": "In54 Ga18 O108", "side_Å": 13.26, "film's_density_g/cm³": 6.51}, "site": "cell 4, site 170 (In3), an O that was chosen at random, apart from its cell's others", "that_O_in_the_perfect_film": {"its_metals_(and_how_many_O_each_has)": "In at 2.06 Å (5 O), In at 2.07 Å (6 O), In at 2.10 Å (6 O)", "Bader_charge_e": -1.27, "electron's_potential_energy_over_the_mean_at_O_eV": 0.54, "atoms_within_3.5_Å_of_it_xyz": "O 0.00 0.00 0.00; In 1.39 -1.15 -1.00; In -1.02 -1.09 1.43; In -1.46 1.36 -0.65; O -2.74 0.11 0.61; O 2.62 -0.21 1.32; O 1.04 -2.77 0.23; O -2.07 -0.16 -2.15; O -0.55 0.56 2.89; O 0.04 2.56 -1.66; O 2.02 0.33 -2.37; O -0.98 2.97 0.93; O -1.96 -2.68 0.09; O 0.45 -2.07 2.72"}, "cell's_gap_eV": {"r²SCAN": 1.29, "HSE06": 2.25, "DD-PBE0": 2.99, "HISS": 3.19, "HSE06, relaxed": 2.3}, "calculated_static_permittivity_in_the_correction": 15.0, "charges": [{"charge": "+1", "starting_structures": "25", "it_is": "a chloride ion", "its_anions": [{"atom": "Cl", "its_metals_(and_how_many_O_each_has)": "In at 2.55 Å (4 O), In at 2.56 Å (5 O), In at 2.58 Å (5 O)", "Bader_charge_e": -0.64}], "from_the_chosen_site_Å": 0.62, "film's_change": {"furthest_move": "In by 0.50 Å"}, "atoms_within_3.5_Å_xyz": "Cl 0.00 0.00 0.00; In 1.03 -1.80 -1.49; In -1.64 -1.43 1.35; In -2.12 1.18 -0.88; O 2.40 -0.40 1.50; O -0.51 2.26 -1.85; O -1.16 0.24 2.72; O 1.53 -0.08 -2.61; O 0.43 -3.02 0.02; In 2.76 1.41 0.45; O -1.54 2.69 0.73; O -3.17 -0.15 0.42; O 1.31 2.75 1.20; O -2.38 -0.51 -2.24; In -0.39 2.29 2.48; In 1.10 -0.70 3.20; O -0.10 -2.36 2.54", "its_own_atoms'_wavenumbers_cm⁻¹": [269, 233, 201], "formation_energy_eV": {"r²SCAN": 1.17, "HSE06": 1.36, "DD-PBE0": 1.67, "HISS": 1.77, "HSE06, relaxed": 1.41}, "of_which_the_images'_correction_in_r²SCAN_eV": 0.11, "to_add_for_a_free_energy_eV": {"against": "1 bar of Cl₂ and 0.2 bar of O₂", "100 °C": -0.03, "250 °C": -0.05}}, {"charge": "−1", "starting_structures": "31, of which 31 shared their charge with a band, or had no bond to hold it", "no_form": "r²SCAN found none here, and the hybrids weren't tried."}], "levels_from_the_conduction_edge_eV": "None was found: in r²SCAN no form kept further electrons at the defect, so there it's probably a shallow donor.", "formation_energy_of_this_site's_bare_vacancy,_before_any_settling_elsewhere,_by_charge_eV": {"+2": {"r²SCAN": 2.5, "HSE06": 2.55, "DD-PBE0": 3.21, "HISS": 3.66, "HSE06, relaxed": 2.55}, "0": {"r²SCAN": 3.39, "HSE06": 3.2, "DD-PBE0": 3.24, "HISS": 3.74}}, "energy_of_filling_it_from_½Cl₂,_with_electrons_at_the_conduction_edge_eV": {"from charge 0 to +1": {"r²SCAN": -2.23, "HSE06": -1.84, "DD-PBE0": -1.57, "HISS": -1.97}, "from charge +2 to +1": {"r²SCAN": -1.34, "HSE06": -1.19, "DD-PBE0": -1.54, "HISS": -1.9, "HSE06, relaxed": -1.14}}, "if_it_parts_into_that_vacancy_and_a_distant_ion": {"added_ions_compared_in_this_cell": 1, "formation_energy_of_the_lowest_at_−1_eV": {"r²SCAN": 0.11, "HSE06": 0.39, "DD-PBE0": 0.04, "HISS": -0.11, "HSE06, relaxed": 0.31}, "its_sum_with_the_neutral_vacancy's_eV": {"r²SCAN": 3.51, "HSE06": 3.59, "DD-PBE0": 3.28, "HISS": 3.63}, "level_(+1/−1)_with_that_sum,_from_the_conduction_edge_eV": {"r²SCAN": 1.17, "HSE06": 1.11, "DD-PBE0": 0.81, "HISS": 0.93}, "note": "The bare vacancy is shallow in r²SCAN, so the band may take its electrons."}, "note_on_the_runs": "A run of rough relaxations has up to four, with the time of all and the steps of the longest.", "run_times": ["rough r²SCAN relaxations of a search, in our DFT code, 17 runs (180 atoms): 128 to 992 s each on 4 vCPUs (AMD EPYC, Intel Xeon).", "relaxations with a learned potential, and not DFT (180 atoms): 9 s on one shared H100.", "r²SCAN relaxation and single point, in our DFT code (180 atoms): 533 s on 8 vCPUs (AMD EPYC 9755).", "single points in HSE06, DD-PBE0, HISS, with the search for lower states, in our DFT code (180 atoms): 68 s on one H100.", "HSE06 relaxation and single point, in our DFT code (180 atoms): 31 s on one H100.", "r²SCAN force constants by finite differences, in our DFT code, 2 runs (180 atoms): 318 to 868 s each on 8 vCPUs (AMD EPYC, Intel Xeon).", "the molecule Cl₂ in each method, with its modes, in our DFT code (2 atoms): 215 s on 8 vCPUs (AMD EPYC 9755).", "the molecule O₂ in each method, in our DFT code (2 atoms): 43 s on one H200.", "rough r²SCAN relaxations of a search, in our DFT code (180 atoms): 8 s on one H200.", "r²SCAN relaxation and single point, in our DFT code (180 atoms): 12 s on one H200.", "single points in HSE06, DD-PBE0, HISS, with the search for lower states, in our DFT code (180 atoms): 41 s on one H200.", "HSE06 relaxation and single point, in our DFT code (180 atoms): 24 s on one H200.", "single points in r²SCAN, HSE06, DD-PBE0, HISS, with the search for lower states, in our DFT code (180 atoms): 150 s on one H200.", "single points in HSE06, with the search for lower states, in our DFT code (180 atoms): 41 s on one H200."]}